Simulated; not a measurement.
{"material": "Fm-3m CoSi₂(111) on Fd-3m YNi₂(111)", "family": "joints between two conductors", "design": {"substrate": "YNi2", "film": "CoSi2", "fit": 1}, "method": "One abrupt interface between two stoichiometric slabs in vacuum, at 0 K, with the film strained to the substrate. Indices are on the axes of each space group's standard setting. Each crystal was relaxed beforehand in r²SCAN+rVV10 in VASP. The learned potential PET-MAD ranked its faces and endings, and with D3 chose the arrangement, and but for magnetic metals and some other magnets set the film's thinning and inner displacements and each slab's far face, which DFT holds as they are. r²SCAN+rVV10 in our DFT code (PAW, 480 eV, dipole correction) relaxed up to 6 Å on each side of the interface, and the same atoms of each slab alone, for up to three pairs of endings. The values are those of the pair with the highest work of separation less the cost of its two cuts, which is the potential's less what the bare slabs gain in DFT.", "check_against_measurements": {"summary": "The works were compared with published values for 30 pairs. The 6 pairs of solid elements, whose values rest on estimated surface energies, were 0.27 J/m² off (root mean square), but the 24 of a metal on a carbide, nitride or boride, mostly measured as liquid drops and then raised by 28% (the median by which the solid metals' calculated surface energies exceed their liquids' measured surface tensions), were 1.3 J/m² too high on average, and their differences hardly beat predicting none (1.15 against 1.26 J/m²). The work functions of 41 faces, nearly all of elements, were 0.31 eV off, and 0.11 eV too low on average. Works between other compounds, and the distance, are unchecked. About a fifth of the library was added after this comparison: most of its magnets, ordered alloys and semimetals, every crystal of over 24 atoms, and those with Pr, Nd or a noble gas.", "properties": {"work of separation": {"bar": "missed, with an error in a change of 1.18 J/m², against a bar of 0.45 and 1.44 for predicting no change", "least_change_taken_as_resolved": "1.45 J/m²"}, "contact potential": {"bar": "missed, with an error in a change of 0.41 eV, against a bar of 0.30 and 0.82 for predicting no change", "least_change_taken_as_resolved": "0.45 eV"}}}, "warnings": ["Nothing tests how far the two crystals would react in time, or whether this interface could be grown. Other faces, endings or oxygen contents can give very different values."], "caution": "Some of these results are doubtful; see the notes after them.", "substrate": {"formula": "YNi2", "space_group": "Fd-3m", "lattice_lengths_A": [7.101, 7.101, 7.101], "face": "(111)", "cells_in_the_ending": 1, "outer_planes_before_relaxing": "Ni, Y at 0.5 Å, Ni₃ at 2.0 Å", "on_the_relaxed_bare_face": "each element's outermost atom lies at a depth of 0.0 Å for Ni and 0.1 Å for Y", "bare_work_function_eV": 3.72}, "film": {"formula": "CoSi2", "space_group": "Fm-3m", "lattice_lengths_A": [5.308, 5.308, 5.308], "face": "(111)", "cells_in_the_ending": 1, "outer_planes_before_relaxing": "Si, Co at 0.8 Å, Si at 1.5 Å", "on_the_relaxed_bare_face": "each element's outermost atom lies at a depth of 0.0 Å for Si and 0.6 Å for Co", "note": "The lattice lengths are the unstrained crystal's, and the bare levels the strained film's.", "bare_work_function_eV": 5.19}, "fit": "7 cells of CoSi₂(111) on 4 of YNi₂(111), with [3-1-2] along [10-1], in 87.3 Å² and 156 atoms; the film is strained by +1.1% and +1.1% in the plane and −0.6% along its normal", "values": {"work_of_separation_J_per_m2": 3.7, "shortest_distance_across_A": 2.23, "contact_potential_eV": 1.48}, "standard_errors": {}, "definitions": {"work_of_separation_J_per_m2": "The energy to part the interface into two relaxed slabs, with the film still strained.", "shortest_distance_across_A": "The shortest distance between an atom of the substrate and one of the film.", "contact_potential_eV": "The film's work function less the substrate's, on the bare faces that join."}, "search": ["the learned potential PET-MAD, with D3's dispersion, relaxed 48 placings of 3 pairs of endings, and has a work of separation of 3.86 J/m² for this one", "YNi₂ ends, before relaxing and in one cell of its face, in Ni, Y at 0.5 Å, Ni₃ at 2.0 Å", "CoSi₂ ends, before relaxing and in one cell of its face, in Si, Co at 0.8 Å, Si at 1.5 Å"], "other_endings": ["in the same DFT with YNi₂ ending in Y, Ni at 0.5 Å, Y at 1.0 Å, Ni₃ at 2.6 Å, which ranks 0.47 J/m² behind: contact potential +1.93 eV and work of separation 3.24 J/m², with a bare work function of 3.27 eV for YNi₂ and Si–Ni nearest across (its joined cell's furthest atom, of Ni, moved 1.36 Å; less sure, for a rearranged joined cell and the start of a reaction or of mixing)"], "bonding": "shortest distance across 2.23 Å (Si–Ni, the film's atom first); contacts within 1.17 times their covalent radii and 0.7 Å of both atoms' shortest: Si–Ni 21.8 per nm² at 2.23–2.68 Å, Co–Ni 6.9 per nm² at 2.50–2.74 Å, Co–Y 8.0 per nm² at 2.80–2.93 Å, Si–Y 6.9 per nm² at 2.96–3.02 Å", "structure": {"cell_A": [[10.042, 0.0, 0.0], [-5.021, 8.697, 0.0], [0.0, 0.0, 38.4]], "symbols": "Y Ni Ni Ni Y Ni Y Ni Ni Ni Y Ni Y Ni Ni Ni Y Ni Y Ni Ni Ni Y Ni Y Ni Ni Ni Y Ni Y Ni Ni Ni Y Ni Y Ni Ni Ni Y Ni Y Ni Ni Ni Y Ni Y Ni Ni Ni Y Ni Y Ni Ni Ni Y Ni Y Ni Ni Ni Y Ni Y Ni Ni Ni Y Ni Si Co Si Si Co Si Si Co Si Si Co Si Si Co Si Si Co Si Si Co Si Si Co Si Si Co Si Si Co Si Si Co Si Si Co Si Si Co Si Si Co Si Si Co Si Si Co Si Si Co Si Si Co Si Si Co Si Si Co Si Si Co Si Si Co Si Si Co Si Si Co Si Si Co Si Si Co Si Si Co Si Si Co Si", "substrate_atoms": 72, "positions_from_the_learned_potential_A": [[0.01, 2.9, 7.45], [3.76, 0.72, 8.97], [1.25, 0.72, 8.97], [2.51, 2.9, 8.97], [0.0, 2.9, 10.49], [2.51, 1.45, 10.99], [5.02, 8.69, 11.5], [1.26, 2.17, 13.03], [-1.26, 2.17, 13.03], [2.51, 0.0, 13.03], [-0.02, 0.04, 14.58], [-0.0, 2.9, 15.02], [2.55, 1.43, 15.74], [-1.25, 3.59, 17.05], [1.22, 3.64, 17.04], [0.04, 1.47, 17.04], [2.43, 1.86, 19.09], [7.3, 4.03, 18.9], [-2.5, 7.25, 7.45], [1.25, 5.07, 8.97], [-1.26, 5.07, 8.97], [0.0, 7.24, 8.97], [-2.51, 7.25, 10.49], [0.0, 5.8, 10.99], [7.53, 4.35, 11.5], [-1.26, 6.52, 13.03], [-3.77, 6.52, 13.03], [0.0, 4.35, 13.03], [-2.47, 4.34, 14.59], [-2.46, 7.23, 15.03], [0.01, 5.85, 15.76], [-3.72, 7.93, 16.95], [-1.21, 8.0, 17.16], [-2.48, 5.79, 17.16], [-0.31, 5.53, 19.1], [-4.6, 8.65, 18.92], [5.03, 2.9, 7.45], [8.79, 0.72, 8.97], [6.27, 0.72, 8.97], [7.53, 2.9, 8.97], [5.02, 2.9, 10.49], [7.53, 1.45, 10.99], [-0.0, 8.69, 11.5], [6.28, 2.17, 13.03], [3.77, 2.17, 13.03], [7.53, 0.0, 13.03], [5.02, 0.0, 14.54], [4.99, 2.87, 15.03], [7.5, 1.44, 15.76], [3.75, 3.62, 17.16], [6.21, 3.62, 16.96], [5.0, 1.42, 17.16], [7.97, 1.32, 19.1], [2.36, 4.72, 18.9], [2.52, 7.25, 7.45], [6.28, 5.07, 8.97], [3.76, 5.07, 8.97], [5.02, 7.24, 8.97], [2.51, 7.25, 10.49], [5.02, 5.8, 10.99], [2.51, 4.35, 11.5], [3.77, 6.52, 13.03], [1.26, 6.52, 13.03], [5.02, 4.35, 13.03], [2.48, 4.32, 14.59], [2.5, 7.3, 15.03], [5.02, 5.8, 15.54], [1.22, 8.01, 17.19], [3.77, 8.0, 17.16], [2.53, 5.86, 16.95], [5.03, 5.8, 18.61], [5.03, 0.02, 19.41], [2.14, 2.5, 30.95], [1.43, 4.57, 30.34], [-0.01, 2.92, 29.6], [1.43, 4.57, 28.05], [-0.01, 2.91, 27.3], [2.14, 2.5, 26.56], [-0.01, 2.92, 24.99], [2.16, 2.51, 24.24], [1.42, 4.58, 23.51], [2.19, 2.46, 22.0], [1.43, 4.56, 21.23], [-0.0, 2.93, 20.59], [8.6, 1.26, 30.95], [7.88, 3.33, 30.34], [6.45, 1.67, 29.6], [7.88, 3.33, 28.05], [6.45, 1.67, 27.3], [8.6, 1.26, 26.56], [6.45, 1.65, 25.0], [8.59, 1.23, 24.25], [7.87, 3.31, 23.51], [8.52, 1.23, 22.01], [7.89, 3.35, 21.23], [5.3, 2.68, 18.98], [-3.6, 7.47, 30.95], [0.71, 0.84, 30.34], [4.3, 7.89, 29.6], [0.71, 0.85, 28.05], [4.29, 7.88, 27.3], [-3.59, 7.47, 26.56], [4.31, 7.89, 25.01], [-3.57, 7.47, 24.29], [0.72, 0.84, 23.51], [-3.58, 7.51, 22.03], [0.66, 0.86, 21.23], [4.3, 7.83, 20.69], [5.01, 0.02, 30.95], [4.3, 2.09, 30.34], [2.86, 0.43, 29.6], [4.29, 2.09, 28.05], [2.86, 0.43, 27.3], [5.01, 0.02, 26.56], [2.87, 0.44, 25.0], [5.01, 0.01, 24.25], [4.32, 2.06, 23.46], [5.02, 0.01, 21.94], [4.44, 2.07, 21.1], [-2.47, 7.58, 18.99], [2.86, 6.23, 30.95], [2.14, 8.3, 30.34], [0.71, 6.64, 29.6], [2.14, 8.3, 28.05], [0.71, 6.64, 27.3], [2.86, 6.23, 26.56], [0.69, 6.64, 25.0], [2.84, 6.25, 24.3], [2.11, 8.28, 23.46], [2.83, 6.21, 22.04], [2.04, 8.14, 21.09], [2.22, 7.11, 18.99], [5.73, 3.74, 30.95], [5.01, 5.81, 30.34], [3.58, 4.16, 29.6], [5.01, 5.82, 28.05], [3.58, 4.16, 27.3], [5.73, 3.74, 26.56], [3.57, 4.16, 25.02], [5.71, 3.71, 24.29], [5.01, 5.81, 23.64], [5.75, 3.7, 22.04], [5.03, 5.81, 21.41], [3.62, 4.18, 20.69], [-0.73, 4.99, 30.95], [-1.44, 7.06, 30.34], [-2.88, 5.4, 29.6], [-1.44, 7.06, 28.05], [-2.88, 5.4, 27.3], [-0.73, 4.99, 26.56], [-2.89, 5.38, 25.02], [-0.75, 5.0, 24.24], [-1.43, 7.1, 23.45], [-0.72, 5.06, 22.0], [-1.51, 7.21, 21.08], [-2.91, 5.43, 20.67]], "relaxed_positions_A": [[0.01, 2.9, 7.45], [3.76, 0.72, 8.97], [1.25, 0.72, 8.97], [2.51, 2.9, 8.97], [0.0, 2.9, 10.49], [2.51, 1.45, 10.99], [5.02, 8.69, 11.5], [1.26, 2.17, 13.03], [-1.26, 2.17, 13.03], [2.51, 0.0, 13.03], [-0.0, 0.05, 14.58], [-0.0, 2.9, 15.05], [2.55, 1.42, 15.76], [-1.25, 3.57, 17.06], [1.21, 3.65, 17.05], [0.05, 1.49, 17.06], [2.39, 1.91, 19.11], [7.23, 3.99, 18.93], [-2.5, 7.25, 7.45], [1.25, 5.07, 8.97], [-1.26, 5.07, 8.97], [0.0, 7.24, 8.97], [-2.51, 7.25, 10.49], [0.0, 5.8, 10.99], [7.53, 4.35, 11.5], [-1.26, 6.52, 13.03], [-3.77, 6.52, 13.03], [0.0, 4.35, 13.03], [-2.47, 4.33, 14.57], [-2.46, 7.22, 15.03], [0.01, 5.84, 15.76], [-3.69, 7.91, 16.97], [-1.2, 7.96, 17.15], [-2.51, 5.77, 17.18], [-0.35, 5.47, 19.11], [-4.57, 8.61, 18.92], [5.03, 2.9, 7.45], [8.79, 0.72, 8.97], [6.27, 0.72, 8.97], [7.53, 2.9, 8.97], [5.02, 2.9, 10.49], [7.53, 1.45, 10.99], [-0.0, 8.69, 11.5], [6.28, 2.17, 13.03], [3.77, 2.17, 13.03], [7.53, 0.0, 13.03], [5.03, -0.0, 14.53], [4.98, 2.86, 15.03], [7.49, 1.43, 15.77], [3.74, 3.63, 17.18], [6.18, 3.6, 16.98], [4.98, 1.4, 17.15], [7.99, 1.32, 19.12], [2.35, 4.78, 18.93], [2.52, 7.25, 7.45], [6.28, 5.07, 8.97], [3.76, 5.07, 8.97], [5.02, 7.24, 8.97], [2.51, 7.25, 10.49], [5.02, 5.8, 10.99], [2.51, 4.35, 11.5], [3.77, 6.52, 13.03], [1.26, 6.52, 13.03], [5.02, 4.35, 13.03], [2.48, 4.32, 14.57], [2.51, 7.3, 15.03], [5.02, 5.8, 15.52], [1.23, 8.02, 17.16], [3.79, 7.99, 17.17], [2.54, 5.9, 16.98], [5.02, 5.8, 18.63], [5.0, 0.0, 19.43], [2.15, 2.5, 30.98], [1.43, 4.57, 30.38], [-0.0, 2.91, 29.63], [1.43, 4.57, 28.09], [-0.0, 2.91, 27.33], [2.15, 2.5, 26.59], [-0.0, 2.9, 25.02], [2.17, 2.48, 24.27], [1.42, 4.57, 23.55], [2.21, 2.46, 22.02], [1.43, 4.56, 21.25], [0.0, 2.91, 20.66], [8.6, 1.26, 30.98], [7.89, 3.33, 30.38], [6.45, 1.67, 29.63], [7.89, 3.33, 28.09], [6.45, 1.67, 27.33], [8.6, 1.26, 26.59], [6.45, 1.65, 25.03], [8.59, 1.23, 24.28], [7.89, 3.32, 23.55], [8.53, 1.22, 22.02], [7.91, 3.33, 21.25], [5.29, 2.62, 19.0], [-3.59, 7.47, 30.98], [0.71, 0.84, 30.38], [4.3, 7.88, 29.63], [0.71, 0.84, 28.09], [4.3, 7.88, 27.33], [-3.59, 7.47, 26.59], [4.31, 7.89, 25.04], [-3.57, 7.47, 24.32], [0.71, 0.84, 23.54], [-3.59, 7.49, 22.06], [0.69, 0.85, 21.25], [4.32, 7.83, 20.7], [5.01, 0.01, 30.98], [4.3, 2.08, 30.38], [2.87, 0.43, 29.63], [4.3, 2.09, 28.09], [2.86, 0.43, 27.33], [5.02, 0.01, 26.59], [2.88, 0.43, 25.04], [5.02, 0.01, 24.26], [4.33, 2.07, 23.49], [5.01, 0.0, 21.95], [4.46, 2.07, 21.12], [-2.42, 7.62, 19.0], [2.86, 6.23, 30.98], [2.15, 8.3, 30.38], [0.71, 6.64, 29.63], [2.15, 8.3, 28.09], [0.71, 6.64, 27.33], [2.87, 6.23, 26.59], [0.71, 6.64, 25.04], [2.86, 6.23, 24.33], [2.13, 8.27, 23.5], [2.85, 6.21, 22.07], [2.06, 8.14, 21.13], [2.13, 7.15, 19.01], [5.73, 3.74, 30.98], [5.02, 5.81, 30.38], [3.58, 4.16, 29.63], [5.02, 5.81, 28.09], [3.58, 4.15, 27.33], [5.73, 3.74, 26.59], [3.57, 4.14, 25.04], [5.73, 3.72, 24.32], [5.01, 5.81, 23.67], [5.76, 3.72, 22.06], [5.02, 5.8, 21.43], [3.62, 4.18, 20.7], [-0.72, 4.98, 30.98], [-1.44, 7.05, 30.38], [-2.87, 5.4, 29.63], [-1.44, 7.05, 28.09], [-2.87, 5.4, 27.33], [-0.72, 4.98, 26.59], [-2.86, 5.38, 25.04], [-0.73, 5.0, 24.28], [-1.44, 7.08, 23.5], [-0.72, 5.05, 22.03], [-1.52, 7.19, 21.12], [-2.92, 5.4, 20.7]], "largest_force_eV_per_A": 0.024}, "notes_on_the_results": {"warnings": ["The joined cell has rearranged, moving an atom of Si in CoSi₂ by 2.1 Å, and another search could end elsewhere.", "The crystals have begun to react or mix, and the values include that. These atoms have lost at least half of their shortest bonds to their own crystal, and are bonded to the other: 2 Si of CoSi₂ (from Co to Ni) and 1 Si of CoSi₂ (from Si to Ni)."]}, "run_times": ["structure search with the learned potential PET-MAD and D3 (156 atoms): 504 s on 16 vCPUs (AMD EPYC).", "r²SCAN+rVV10 relaxation of a slab in our DFT code, 5 runs (72 to 156 atoms): 37 to 671 s each on 16 vCPUs (AMD EPYC, Intel Xeon).", "r²SCAN+rVV10 single point of a slab in our DFT code, 5 runs (72 to 156 atoms): 45 to 1,098 s each on 16 vCPUs (AMD EPYC, Intel Xeon)."]}